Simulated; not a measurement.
{"formula": "LiErF4", "space_group": "I4_1/a", "property": "orbital make-up of the electronic states", "method": {"name": "r²SCAN, with Löwdin's projections of the states", "program": "our DFT code", "known_error": "In our tests on 61 crystals, our DFT code and VASP agreed within 0.05 eV on a centre and 1 point on a share nine times in ten, but another choice of orbitals often changes a share by 10 to 60% of itself, and typically moves a centre by 0.1 eV, or by 0.3 for an early metal's d and 0.7 for a metal's p."}, "notes": ["Our DFT code projects the states on free atoms' orbitals, made orthogonal by Löwdin's method, and our own script averages over energy, so counts and shares are approximate.", "A shell's centre is the mean energy of the middle 80% of its filled states, over all its element's atoms, and its marks are the means around their 10% and 90% points. Its count includes its share of the bonds, so a formally empty shell has one too.", "What a shell has below the lowest energy that is counted, as in the 2s bands of N, O and F, is left out, so its count can be short.", "Energies are from the valence-band top, and states are counted down to −12 eV. A shell may have gaps between its marks, so its centre is a mean and needn't be a level. Weight in a distant band can pull a mark far out, and the centre too.", "The shares of the highest filled and the lowest empty state are means over any states that are degenerate with them. Those within 0.3 eV can differ, since a flatter band nearby can outweigh that state.", "The d shell of Er is wide enough to take in part of the neighbours' states, so its weight in the filled states can be too high.", "The remaining notes are on the crystal's structure and ground state.", "Er is calculated as trivalent, with its 4f electrons held in the core, so their moment and levels are left out. Its PAW file is pslibrary's, regenerated with an added f projector that was set by agreement with VASP.", "The gap in r²SCAN is usually too narrow, but the 4f levels that are left out, above all Pr's and Tb's, can really lie inside a wide gap, and make the real one narrower still."], "caution": "Some of these results are doubtful; see the notes after them.", "structure": {"origin_choice": 2, "cell": {"a": 5.119, "c": 10.558}, "sites": [["Li", "4a", 0, 0.25, 0.125], ["Er", "4b", 0, 0.25, 0.625], ["F", "16f", 0.1657, 0.0324, 0.7939]], "relaxed_in": "r²SCAN", "starting_structure": "a calculated one, made by putting other elements into a structure from the Materials Project or the Crystallography Open Database and relaxing it with the learned potential PET-OMat"}, "values": {"filled_shells": {"Er 5d": {"electrons_per_atom": 1.0, "centre_eV": -2.14, "lower_mark_eV": -2.8, "upper_mark_eV": -0.9}, "F 2p": {"electrons_per_atom": 5.6, "centre_eV": -1.23, "lower_mark_eV": -2.5, "upper_mark_eV": -0.2}}, "shares_within_0.3_eV_of_the_valence_band_top_percent": {"F 2p": 99, "Er 5d": 1, "the rest": 1}, "shares_within_0.3_eV_of_the_conduction_band_bottom_percent": {"Er 5d": 5, "F 2p": 2, "the rest": 93}, "shares_of_the_highest_filled_state_percent": {"F 2p": 99}, "shares_of_the_lowest_empty_state_percent": {"Er 5d": 4, "the rest": 96}}, "ground_state": {"method": "r²SCAN", "program": "our DFT code", "energy_above_hull_meV_per_atom": 0, "magnetic_order_without_4f_moments": "none"}, "notes_on_the_results": {"notes": ["The rest of the states lies in shells that aren't named, such as most elements' outer s, or in no orbital, as between the atoms. At the conduction-band bottom it is so large that the named shells are a poor description. Most metals' empty p shells aren't projected on, so their neighbours' counts and shares take in part of that weight.", "The remaining notes are on the crystal's structure and ground state.", "Only estimates put some other structures of this formula higher, so one may still be lower. They rest partly on a stored DFT result in VASP's r²SCAN, shifted by a fit to the scale of our DFT code's r²SCAN, and partly on a structure that a learned potential relaxed, and DFT didn't."]}, "run_times": {"this_property": ["Our DFT code, r²SCAN single point with density of states (12 atoms, 6×6×6 k-mesh, 12×12×12 k-mesh for the density of states): 42 s on 16 vCPUs (Intel Xeon)."]}}